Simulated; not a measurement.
{"formula": "Mn2(CO3)3", "space_group": "P1", "property": "band gap", "method": {"name": "HSE06, without phonons or spin–orbit coupling", "program": "dft", "known_error": "In our tests on 44 magnetic insulators of 3d metals, HSE06 missed the measured gap, mostly an edge of absorption, by 0.7 eV on average, and was usually too wide."}, "notes": ["Whether the gap is direct is judged in the zone of the magnetic cell, which is twice as large as the crystal's primitive cell and folds its bands.", "The remaining notes are on the crystal's structure and ground state.", "r²SCAN+U can choose the wrong magnetic order, or give one to a crystal that really has none.", "With a U, an order of the d orbitals can distort a crystal far more than it really does."], "caution": "The crystal's structure or ground state is in some doubt; see the notes after the results.", "structure": {"cell": {"a": 7.525, "b": 7.559, "c": 7.578, "alpha": 107.67, "beta": 105.69, "gamma": 106.74}, "sites": [["Mn", "1a", 0, 0, 0], ["Mn", "1a", 0.0671, 0.3939, 0.5435], ["Mn", "1a", 0.3858, 0.5154, 0.0641], ["Mn", "1a", 0.5212, 0.0539, 0.381], ["C", "1a", 0.1697, 0.7571, 0.9546], ["C", "1a", 0.3174, 0.6796, 0.4288], ["C", "1a", 0.4305, 0.3197, 0.6812], ["C", "1a", 0.6784, 0.4182, 0.3228], ["C", "1a", 0.7701, 0.9373, 0.1558], ["C", "1a", 0.9338, 0.1368, 0.7487], ["O", "1a", 0.0515, 0.7904, 0.8247], ["O", "1a", 0.1127, 0.2084, 0.8951], ["O", "1a", 0.2096, 0.5993, 0.893], ["O", "1a", 0.2367, 0.8795, 0.1389], ["O", "1a", 0.2548, 0.2682, 0.5489], ["O", "1a", 0.257, 0.6319, 0.5565], ["O", "1a", 0.2643, 0.5392, 0.2539], ["O", "1a", 0.4268, 0.8648, 0.4865], ["O", "1a", 0.4892, 0.4264, 0.8682], ["O", "1a", 0.5427, 0.237, 0.2569], ["O", "1a", 0.5576, 0.2624, 0.6257], ["O", "1a", 0.6223, 0.8861, 0.206], ["O", "1a", 0.6282, 0.543, 0.2613], ["O", "1a", 0.7949, 0.0005, 0.7518], ["O", "1a", 0.8081, 0.8028, 0.0397], ["O", "1a", 0.8581, 0.48, 0.4446], ["O", "1a", 0.8927, 0.1227, 0.2063], ["O", "1a", 0.8987, 0.1986, 0.6071]], "relaxed_in": "r²SCAN+U (U = 1.7 eV on Mn)", "starting_structure": "a calculated one from the Alexandria database"}, "values": {"band_gap_eV": 2.38, "gap_type": "indirect", "least_direct_gap_eV": 2.41, "sizes_of_the_largest_moments_within_atomic_spheres_μB": {"Mn": 3.4}}, "ground_state": {"method": "r²SCAN+U", "program": "dft", "energy_above_hull_meV_per_atom": 70, "band_gap_eV": 0.9, "magnetic_order": "antiferromagnetic"}, "notes_on_the_results": {"notes": ["The remaining notes are on the crystal's structure and ground state.", "The crystal's relaxation began in space group R3 with 28 atoms in the primitive cell, and didn't keep that symmetry."]}, "run_times": {"this_property": ["HSE06 single point with band energies (56 atoms, 12 k-points, bands at 7 k-points, spin-polarised): 5.5 min on 32 vCPUs (Intel Xeon)."]}}